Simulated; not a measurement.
{"formula": "YAgP2Se6", "space_group": "P-31c", "property": "shifts of the vibrations at Γ with pressure", "method": {"name": "harmonic modes at Γ, from force constants by displacements in r²SCAN+rVV10, in cells with 2% less and more volume, with the shape and atoms relaxed", "program": "The DFT code, with our own scripts for the modes and their slopes", "known_error": "In our tests on 14 insulators without moments, half of 62 measured slopes, all under 10 cm⁻¹ per GPa, were met within 0.4, and nine in ten within 1.1."}, "notes": ["A Grüneisen parameter is −d ln ν/d ln V, and a slope is that times the frequency over the bulk modulus, both at zero pressure and 0 K.", "Under 50 cm⁻¹ neither a Grüneisen parameter nor a slope counts as a value, since a small error in the forces can change them much.", "In our tests, two codes' Grüneisen parameters differed by up to 0.15 for lines above 170 cm⁻¹, and mostly by up to 0.4 for those from 90 to 150, and none under 90 was compared. For a line near 90 cm⁻¹ that pressure softens fast, they were −5.9 and −4.4.", "Polar modes are taken at their transverse frequencies.", "The remaining notes are on the crystal's structure and ground state.", "r²SCAN+rVV10 puts Cu's and Ag's filled d levels too high, so such a compound's gap is typically 0.6 to 1.1 eV too narrow, and can close."], "caution": "Some of these results are doubtful; see the notes after them.", "values": {"highest_mode_slope_cm-1_per_GPa": 1.8, "highest_mode_gruneisen_parameter": 0.09, "least_gruneisen_parameter_of_modes_from_50_cm-1": -0.1, "modes": [{"frequency_cm-1": 16, "symmetry": "A2u", "allowed_in": "infrared", "gruneisen_parameter": null, "slope_cm-1_per_GPa": null, "kinetic_energy_and_motion": "Ag 47%, Se 40%"}, {"frequency_cm-1": 17, "symmetry": "A2g", "allowed_in": "neither Raman nor infrared", "gruneisen_parameter": null, "slope_cm-1_per_GPa": null, "kinetic_energy_and_motion": "Ag 64%, Se 34%"}, {"frequency_cm-1": 22, "symmetry": "Eg", "allowed_in": "Raman", "gruneisen_parameter": null, "slope_cm-1_per_GPa": null, "kinetic_energy_and_motion": "Ag 48%, Se 41%"}, {"frequency_cm-1": 32, "symmetry": "Eu", "allowed_in": "infrared", "gruneisen_parameter": null, "slope_cm-1_per_GPa": null, "kinetic_energy_and_motion": "Ag 79%; stretches Ag–Se"}, {"frequency_cm-1": 35, "symmetry": "Eg", "allowed_in": "Raman", "gruneisen_parameter": null, "slope_cm-1_per_GPa": null, "kinetic_energy_and_motion": "Ag 48%, Se 36%; stretches Ag–Se"}, {"frequency_cm-1": 44, "symmetry": "A2g", "allowed_in": "neither Raman nor infrared", "gruneisen_parameter": null, "slope_cm-1_per_GPa": null, "kinetic_energy_and_motion": "Se 67%, Y 25%; shifts P₂Se₆ groups"}, {"frequency_cm-1": 68, "symmetry": "Eu", "allowed_in": "infrared", "gruneisen_parameter": 0.8, "slope_cm-1_per_GPa": 2.4, "kinetic_energy_and_motion": "Se 91%; turns P₂Se₆ groups"}, {"frequency_cm-1": 71, "symmetry": "Eg", "allowed_in": "Raman", "gruneisen_parameter": 1.2, "slope_cm-1_per_GPa": 3.7, "kinetic_energy_and_motion": "Se 92%; turns P₂Se₆ groups"}, {"frequency_cm-1": 75, "symmetry": "A2u", "allowed_in": "infrared", "gruneisen_parameter": 1.5, "slope_cm-1_per_GPa": 4.8, "kinetic_energy_and_motion": "Se 55%, Ag 36%; stretches Ag–Se"}, {"frequency_cm-1": 80, "symmetry": "A2g", "allowed_in": "neither Raman nor infrared", "gruneisen_parameter": 1.9, "slope_cm-1_per_GPa": 6.7, "kinetic_energy_and_motion": "Se 59%, Ag 34%; stretches Ag–Se"}, {"frequency_cm-1": 98, "symmetry": "A1u", "allowed_in": "neither Raman nor infrared", "gruneisen_parameter": 0.9, "slope_cm-1_per_GPa": 3.9, "kinetic_energy_and_motion": "Se 100%; bends P₂Se₆ groups"}, {"frequency_cm-1": 98, "symmetry": "A1g", "allowed_in": "Raman", "gruneisen_parameter": 1.0, "slope_cm-1_per_GPa": 4.3, "kinetic_energy_and_motion": "Se 100%; bends P₂Se₆ groups"}, {"frequency_cm-1": 100, "symmetry": "Eu", "allowed_in": "infrared", "gruneisen_parameter": -0.1, "slope_cm-1_per_GPa": -0.7, "kinetic_energy_and_motion": "Se 78%, Y 17%; bends P₂Se₆ groups"}, {"frequency_cm-1": 104, "symmetry": "Eg", "allowed_in": "Raman", "gruneisen_parameter": 0.3, "slope_cm-1_per_GPa": 1.4, "kinetic_energy_and_motion": "Se 73%, Y 22%; bends P₂Se₆ groups"}, {"frequency_cm-1": 114, "symmetry": "Eu", "allowed_in": "infrared", "gruneisen_parameter": 0.7, "slope_cm-1_per_GPa": 3.5, "kinetic_energy_and_motion": "Se 94%; bends P₂Se₆ groups"}, {"frequency_cm-1": 116, "symmetry": "Eg", "allowed_in": "Raman", "gruneisen_parameter": 0.6, "slope_cm-1_per_GPa": 2.9, "kinetic_energy_and_motion": "Se 92%; bends P₂Se₆ groups"}, {"frequency_cm-1": 137, "symmetry": "A2g", "allowed_in": "neither Raman nor infrared", "gruneisen_parameter": 0.2, "slope_cm-1_per_GPa": 1.3, "kinetic_energy_and_motion": "Se 44%, P 29%, Y 27%; bends P₂Se₆ groups"}, {"frequency_cm-1": 139, "symmetry": "A2u", "allowed_in": "infrared", "gruneisen_parameter": 0.5, "slope_cm-1_per_GPa": 2.9, "kinetic_energy_and_motion": "Se 44%, Y 30%, P 26%"}, {"frequency_cm-1": 140, "symmetry": "Eg", "allowed_in": "Raman", "gruneisen_parameter": 0.1, "slope_cm-1_per_GPa": 0.9, "kinetic_energy_and_motion": "Se 82%; bends P₂Se₆ groups"}, {"frequency_cm-1": 140, "symmetry": "Eu", "allowed_in": "infrared", "gruneisen_parameter": 0.2, "slope_cm-1_per_GPa": 1.3, "kinetic_energy_and_motion": "Se 81%; bends P₂Se₆ groups"}, {"frequency_cm-1": 145, "symmetry": "A1u", "allowed_in": "neither Raman nor infrared", "gruneisen_parameter": 0.3, "slope_cm-1_per_GPa": 2.2, "kinetic_energy_and_motion": "Se 98%; bends P₂Se₆ groups"}, {"frequency_cm-1": 151, "symmetry": "A1g", "allowed_in": "Raman", "gruneisen_parameter": 0.9, "slope_cm-1_per_GPa": 5.6, "kinetic_energy_and_motion": "Se 98%; bends P₂Se₆ groups"}, {"frequency_cm-1": 156, "symmetry": "Eu", "allowed_in": "infrared", "gruneisen_parameter": 0.2, "slope_cm-1_per_GPa": 1.4, "kinetic_energy_and_motion": "Se 93%; bends P₂Se₆ groups"}, {"frequency_cm-1": 160, "symmetry": "Eg", "allowed_in": "Raman", "gruneisen_parameter": 0.5, "slope_cm-1_per_GPa": 3.6, "kinetic_energy_and_motion": "Se 95%; bends P₂Se₆ groups"}, {"frequency_cm-1": 185, "symmetry": "Eu", "allowed_in": "infrared", "gruneisen_parameter": 0.58, "slope_cm-1_per_GPa": 4.7, "kinetic_energy_and_motion": "Se 52%, Y 48%; stretches Y–Se"}, {"frequency_cm-1": 188, "symmetry": "Eg", "allowed_in": "Raman", "gruneisen_parameter": 0.77, "slope_cm-1_per_GPa": 6.2, "kinetic_energy_and_motion": "Se 54%, Y 46%; stretches Y–Se"}, {"frequency_cm-1": 218, "symmetry": "A1g", "allowed_in": "Raman", "gruneisen_parameter": 0.16, "slope_cm-1_per_GPa": 1.6, "kinetic_energy_and_motion": "Se 96%; stretches P–P"}, {"frequency_cm-1": 220, "symmetry": "A1u", "allowed_in": "neither Raman nor infrared", "gruneisen_parameter": 0.23, "slope_cm-1_per_GPa": 2.2, "kinetic_energy_and_motion": "Se 96%; stretches P–P"}, {"frequency_cm-1": 221, "symmetry": "A2u", "allowed_in": "infrared", "gruneisen_parameter": 0.45, "slope_cm-1_per_GPa": 4.3, "kinetic_energy_and_motion": "Se 60%, Y 40%; stretches Y–Se"}, {"frequency_cm-1": 224, "symmetry": "A2g", "allowed_in": "neither Raman nor infrared", "gruneisen_parameter": 0.51, "slope_cm-1_per_GPa": 5.0, "kinetic_energy_and_motion": "Se 59%, Y 41%; stretches Y–Se"}, {"frequency_cm-1": 310, "symmetry": "A2u", "allowed_in": "infrared", "gruneisen_parameter": 0.15, "slope_cm-1_per_GPa": 2.0, "kinetic_energy_and_motion": "P 59%, Se 37%; stretches P–Se symmetrically"}, {"frequency_cm-1": 311, "symmetry": "A2g", "allowed_in": "neither Raman nor infrared", "gruneisen_parameter": 0.1, "slope_cm-1_per_GPa": 1.3, "kinetic_energy_and_motion": "P 59%, Se 37%; stretches P–Se symmetrically"}, {"frequency_cm-1": 434, "symmetry": "Eu", "allowed_in": "infrared", "gruneisen_parameter": 0.13, "slope_cm-1_per_GPa": 2.4, "kinetic_energy_and_motion": "P 81%, Se 19%; stretches P–Se antisymmetrically"}, {"frequency_cm-1": 436, "symmetry": "Eg", "allowed_in": "Raman", "gruneisen_parameter": 0.16, "slope_cm-1_per_GPa": 3.1, "kinetic_energy_and_motion": "P 81%, Se 19%; stretches P–Se antisymmetrically"}, {"frequency_cm-1": 445, "symmetry": "Eu", "allowed_in": "infrared", "gruneisen_parameter": 0.11, "slope_cm-1_per_GPa": 2.1, "kinetic_energy_and_motion": "P 85%; stretches P–Se antisymmetrically"}, {"frequency_cm-1": 445, "symmetry": "Eg", "allowed_in": "Raman", "gruneisen_parameter": 0.12, "slope_cm-1_per_GPa": 2.4, "kinetic_energy_and_motion": "P 85%; stretches P–Se antisymmetrically"}, {"frequency_cm-1": 467, "symmetry": "A1g", "allowed_in": "Raman", "gruneisen_parameter": 0.05, "slope_cm-1_per_GPa": 1.0, "kinetic_energy_and_motion": "P 95%; stretches P–Se symmetrically"}, {"frequency_cm-1": 470, "symmetry": "A1u", "allowed_in": "neither Raman nor infrared", "gruneisen_parameter": 0.09, "slope_cm-1_per_GPa": 1.8, "kinetic_energy_and_motion": "P 95%; stretches P–Se symmetrically"}], "bulk_modulus_GPa": 23, "percent_change_of_axes_for_1_percent_of_volume": {"a": 0.17, "c": 0.67}}, "structure": {"cell": {"a": 6.601, "c": 13.504}, "sites": [["Ag", "2c", "1/3", "2/3", 0.25], ["Y", "2a", 0, 0, 0.25], ["P", "4f", "1/3", "2/3", 0.6663], ["Se", "12i", 0.0195, 0.3477, 0.6173]], "relaxed_in": "r²SCAN+rVV10", "starting_structure": "a guess, made by putting other elements into another crystal's structure, and relaxing or resizing it with learned potentials"}, "ground_state": {"method": "r²SCAN+rVV10", "program": "dft", "energy_above_hull_meV_per_atom": 0, "magnetic_order": "none"}, "notes_on_the_results": {"notes": ["The lowest frequency is too near zero to tell whether the crystal would distort, since for such a vibration a real one under 20 cm⁻¹ can't be told from an imaginary one.", "A separate calculation of its harmonic spectrum, by frozen waves, found no imaginary mode at its own wavevectors."]}, "run_times": {"this_property": ["r²SCAN+rVV10 relaxation in a fixed cell, 7 runs (20 atoms, 108 k-points): from 6 s (1 step) to 29 s (5 steps) on 16 vCPUs (AMD EPYC), summing to 2.0 min.", "r²SCAN+rVV10 finite-difference Γ-point phonons with their ground state, 3 runs (20 atoms, 32 k-points): 2.2 to 3.0 min each on 16 vCPUs (Intel Xeon), summing to 8.0 min.", "Together these used 2.7 vCPU-hours."]}}